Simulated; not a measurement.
{"series": "C on N's site in different crystals, at a charge of 0, as a scatterer of heat", "what_changes": "the host, in order of its own conductivity", "about": "These values are gathered from the members' own records, and the series may have further members that aren't given here. A pair of members is compared in the methods that have both. The methods disagree on it if two put it in opposite orders, each by more than any stated margin, and it's otherwise too close to tell if one is within that margin. Signs are counted likewise. A percentage is null where the mean size is within the margin. Agreement between methods doesn't show that they're right.", "quantities": [{"quantity": "the thermal resistivity that 1e20 defects per cm³ add at 300 K, in m K/kW", "methods_and_checks": ["Each value is from VASP's force constants in that method, our T-matrix for one defect, and phono3py's Boltzmann equation, with our own sum over the three lowest branches. HSE06 and PBEsol take part of their force constants from r²SCAN, so the three aren't independent. Scattering by free carriers is left out, and for dopants that give them the measured added resistivity is typically four times r²SCAN's. For other impurities r²SCAN's is typically off by a factor of 1.6, either way. Both missed our pass mark of 1.5. Defects nearly always lower the conductivity, so the tally of signs says little here."], "members": [{"member": "InN", "note": "It's rough in r²SCAN, for a reason that its own record gives.", "r²SCAN": 9.97}, {"member": "β-Si3N4", "note": "It's at 2c (0.3333, 0.6667, 0.25). Our conductivity of pure β-Si3N4 is 1.5 to 2 times the measured one.", "r²SCAN": 0.658, "HSE06": 0.707, "PBEsol": 0.919}, {"member": "AlN", "note": "It's rough in PBEsol, for a reason that its own record gives.", "r²SCAN": 5.24, "PBEsol": 6.88}], "agreement": {"all methods": {"on_each_member's_sign": {"agree": 2, "disagree": 0}, "on_each_pair's_order": {"agree": 1, "disagree": 0}}, "PBEsol against r²SCAN": {"on_each_member's_sign": {"agree": 2, "disagree": 0}, "on_each_pair's_order": {"agree": 1, "disagree": 0}, "mean_difference": 0.95, "mean_absolute_difference_as_percent_of_the_mean_size": 32.2, "mean_absolute_difference_in_changes_between_members_as_percent_of_their_mean_size": 30.1}}}, {"quantity": "the fall in the conductivity, as a mean over directions, at 300 K with 1e20 defects per cm³, in per cent", "methods_and_checks": ["Each value is from VASP's force constants in that method, our T-matrix for one defect, and phono3py's Boltzmann equation, with our own sum over the three lowest branches. HSE06 and PBEsol take part of their force constants from r²SCAN, so the three aren't independent. Scattering by free carriers is left out, and for dopants that give them the measured added resistivity is typically four times r²SCAN's. For other impurities r²SCAN's is typically off by a factor of 1.6, either way. Both missed our pass mark of 1.5. Defects nearly always lower the conductivity, so the tally of signs says little here."], "members": [{"member": "InN", "note": "It's rough in r²SCAN, for a reason that its own record gives.", "r²SCAN": 53.2}, {"member": "β-Si3N4", "note": "It's at 2c (0.3333, 0.6667, 0.25). Our conductivity of pure β-Si3N4 is 1.5 to 2 times the measured one.", "r²SCAN": 12.0, "HSE06": 12.8, "PBEsol": 13.1}, {"member": "AlN", "note": "It's rough in PBEsol, for a reason that its own record gives.", "r²SCAN": 64.0, "PBEsol": 67.9}], "agreement": {"margin": 1.0, "all methods": {"on_each_member's_sign": {"agree": 2, "disagree": 0}, "on_each_pair's_order": {"agree": 1, "disagree": 0}}, "PBEsol against r²SCAN": {"on_each_member's_sign": {"agree": 2, "disagree": 0}, "on_each_pair's_order": {"agree": 1, "disagree": 0}, "mean_difference": 2.5, "mean_absolute_difference_as_percent_of_the_mean_size": 6.6, "mean_absolute_difference_in_changes_between_members_as_percent_of_their_mean_size": 5.4}}}, {"quantity": "the guest's mean stiffness against being moved alone, as a change in per cent from that of the atom that it replaces", "methods_and_checks": ["Each value is from VASP's force constants in that method, our T-matrix for one defect, and phono3py's Boltzmann equation, with our own sum over the three lowest branches. HSE06 and PBEsol take part of their force constants from r²SCAN, so the three aren't independent. Scattering by free carriers is left out, and for dopants that give them the measured added resistivity is typically four times r²SCAN's. For other impurities r²SCAN's is typically off by a factor of 1.6, either way. Both missed our pass mark of 1.5."], "members": [{"member": "InN", "note": "It's rough in r²SCAN, for a reason that its own record gives.", "r²SCAN": -12.0}, {"member": "β-Si3N4", "note": "It's at 2c (0.3333, 0.6667, 0.25). Our conductivity of pure β-Si3N4 is 1.5 to 2 times the measured one.", "r²SCAN": -8.0, "HSE06": -9.0, "PBEsol": -8.0}, {"member": "AlN", "note": "It's rough in PBEsol, for a reason that its own record gives.", "r²SCAN": -18.0, "PBEsol": -13.0}], "agreement": {"margin": 2.0, "all methods": {"on_each_member's_sign": {"agree": 2, "disagree": 0}, "on_each_pair's_order": {"agree": 1, "disagree": 0}}, "PBEsol against r²SCAN": {"on_each_member's_sign": {"agree": 2, "disagree": 0}, "on_each_pair's_order": {"agree": 1, "disagree": 0}, "mean_difference": 2.5, "mean_absolute_difference_as_percent_of_the_mean_size": 19.2, "mean_absolute_difference_in_changes_between_members_as_percent_of_their_mean_size": 50.0}}}]}